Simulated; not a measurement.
{"formula": "ZrTe", "space_group": "P4/nmm", "property": "Bader charges", "method": {"name": "r²SCAN+rVV10, with Bader's analysis of the density", "program": "our DFT code", "known_error": "In our tests on over 100 crystals, our DFT code's and VASP's mean charges of an element differed by 0.01 e in the median, and by about 0.3 e at most, in perchlorates, where our DFT code's match a calculation with all the electrons."}, "notes": ["A Bader charge is not an oxidation state: in a salt it's usually smaller, and in an alloy it also counts how the atoms share the space.", "Our own script averages the atoms' charges, and gives any maximum of the density on a bond between two like atoms of a non-metal or metalloid to those atoms.", "Electrons between the atoms, as in an electride, count as an atom's unless the density has a maximum there.", "The values leave out spin–orbit coupling."], "structure": {"origin_choice": 2, "cell": {"a": 3.788, "c": 7.05}, "sites": [["Zr", "2c", 0.25, 0.25, 0.1295], ["Te", "2c", 0.25, 0.25, 0.6986]], "relaxed_in": "r²SCAN+rVV10", "starting_structure": "a calculated one from the Alexandria database"}, "values": {"mean_charges_e": {"Zr": 1.09, "Te": -1.09}, "mean_basin_volumes_Å3": {"Zr": 17.6, "Te": 32.9}}, "ground_state": {"method": "r²SCAN+rVV10", "program": "our DFT code", "energy_above_hull_meV_per_atom": 54, "magnetic_order": "none"}, "notes_on_the_results": {"notes": ["The remaining notes are on the crystal's structure and ground state.", "The crystal lies 54 meV per atom above another structure of this formula, a measured one (COD 1541211) in space group P-6m2."]}, "run_times": {"this_property": ["Our DFT code, r²SCAN+rVV10 single point with Bader charges (4 atoms, 2,028 k-points): 23 s on 4 vCPUs (AMD EPYC)."]}}